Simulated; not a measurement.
{"formula": "Fe2Ni9Zn", "space_group": "P4/mmm", "property": "electric field gradients and quadrupole couplings", "method": {"name": "r²SCAN", "program": "our DFT code", "known_error": "In our tests on 74 crystals, none a known magnet or with a U, 83 quadrupole couplings lay typically 10% from the measured ones, but small ones can be far off, and in four salts with nearly degenerate d orbitals Fe's Mössbauer splittings were mostly 1.6 to 3 times too large."}, "notes": ["The gradients are for atoms at rest. Vzz is the tensor's principal value of largest size. A coupling is the size of eQVzz/h, for the isotope's tabulated quadrupole moment Q (Stone, IAEA, INDC(NDS)-0833, 2021). A site's number counts its element's sites in the structure's order.", "The gradient at Ni1, Ni2, Ni3 and Ni4 is less sure than the known error says. In our repeats of gradients over 0.3 × 10²¹ V/m² that passed our other checks, our DFT code's and VASP's sizes differed by over a quarter at 17 of 48 sites of Ni and 12 of 44 of Ir, against 4% of all others.", "The gradients are those of the magnetic state, whose order, uneven filling of the orbitals or slight distortion can give a site a gradient or an asymmetry that the structure's symmetry forbids. Where it makes a site's atoms differ, the largest is given. An NQR line leaves out the hyperfine field of that order, which would split it.", "The remaining notes are on the crystal's structure and ground state.", "r²SCAN can give a metal moments that are too large, or that the real one lacks, and can choose the wrong order."], "caution": "Some of these results are doubtful; see the notes after them.", "values": {"sites": {"Fe": {"Vzz_1e21_V_per_m2": 0.12, "asymmetry": 0.0}, "Ni1": {"Vzz_1e21_V_per_m2": 0.96, "asymmetry": 0.0, "isotope": "61Ni", "quadrupole_coupling_size_MHz": 3.77, "highest_NQR_line_MHz": 1.88}, "Ni2": {"Vzz_1e21_V_per_m2": 1.12, "asymmetry": 0.62, "isotope": "61Ni", "quadrupole_coupling_size_MHz": 4.4, "highest_NQR_line_MHz": 2.34}, "Ni3": {"Vzz_1e21_V_per_m2": 0.7, "asymmetry": 0.0, "isotope": "61Ni", "quadrupole_coupling_size_MHz": 2.73, "highest_NQR_line_MHz": 1.36}, "Ni4": {"Vzz_1e21_V_per_m2": -0.45, "asymmetry": 0.54, "isotope": "61Ni", "quadrupole_coupling_size_MHz": 1.76, "highest_NQR_line_MHz": 0.924}, "Zn": {"Vzz_1e21_V_per_m2": 0.34, "asymmetry": 0.0, "Vzz_axis": "along c", "isotope": "67Zn", "quadrupole_coupling_size_MHz": 1.0, "highest_NQR_line_MHz": 0.3}}}, "structure": {"cell": {"a": 3.524, "c": 10.518}, "sites": [["Fe", "2g", 0, 0, 0.3318], ["Ni", "1c", 0.5, 0.5, 0], ["Ni", "2e", 0, 0.5, 0.5], ["Ni", "2h", 0.5, 0.5, 0.3348], ["Ni", "4i", 0, 0.5, 0.1698], ["Zn", "1a", 0, 0, 0]], "relaxed_in": "r²SCAN", "starting_structure": "a calculated one from the Alexandria database"}, "ground_state": {"method": "r²SCAN", "program": "our DFT code", "energy_above_hull_meV_per_atom": 0, "magnetic_order": "ferromagnetic"}, "notes_on_the_results": {"notes": ["At Fe, Ni1, Ni2, Ni3 and Ni4, a coarser mesh of k-points may change the gradient by up to a quarter, or by 0.04 × 10²¹ V/m² where it is small."]}, "run_times": {"this_property": ["Our DFT code, r²SCAN single point with electric field gradients, 2 runs (12 atoms, spin-polarised): 46 s (726 k-points) and 73 s (1,352 k-points) on 16 vCPUs (AMD EPYC)."]}}